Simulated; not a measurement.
{"formula": "BiNpBr6", "space_group": "C2/m", "property": "refractive index and optical absorption", "method": {"name": "r²SCAN+rVV10 by independent particles, moved to HSE06's gap, without excitons, local fields, phonons or spin–orbit coupling", "program": "dft", "known_error": "In our test on PbTe, whose gap spin–orbit coupling nearly closes, this method falsely made it a solar cell of 28% efficiency."}, "notes": ["Spin–orbit coupling, which is left out, splits a partly filled f shell, and may change the gap and this spectrum markedly.", "The onsets share the error of HSE06's gap. We have no test on such magnets, and in our tests on four magnetic dioxides of actinides HSE06 missed the measured gap by 0.3 eV on average.", "Coordinates of k are in the reciprocal axes of the conventional cell.", "The remaining notes are on the crystal's structure and ground state.", "A partly filled 5f shell has several states in r²SCAN, and a calculation can end in one that is up to 0.1 eV per atom above the lowest, with another gap and another ranking of the magnetic orders.", "The ground state's moments on neptunium are the spins alone, without the orbital moments that spin–orbit coupling brings. The real moments on neptunium, and their order, may be quite different, or they may vanish.", "r²SCAN puts the filled 5f levels of neptunium too high and the empty ones too low, so the real gap may be much wider than r²SCAN's, as it was by 1.5 to 2 eV in our tests of three dioxides.", "The ground state's two gaps alone don't show whether spin–orbit coupling has inverted the bands.", "With spin–orbit coupling a gap in r²SCAN+rVV10 is usually too narrow, unless the bands are inverted, so it needn't be nearer the real one than the gap without.", "r²SCAN+rVV10 can choose the wrong magnetic order, or give one to a crystal that really has none."], "caution": "Some of these results are doubtful; see the notes after them.", "values": {"refractive_index_at_long_wavelengths": 2.12, "electronic_permittivity": 4.49, "refractive_index_at_589_nm": 2.27, "refractive_index_at_589_nm_by_polarisation": {"along b": 2.11, "at 54° from a": 2.18, "at 36° from c": 2.49}, "birefringence_at_long_wavelengths": 0.194, "birefringence_at_589_nm": 0.379, "abbe_number": null, "onset_of_direct_absorption_at_1_per_μm_eV": 2.68, "onset_above_band_gap_eV": 0.03, "onset_of_direct_absorption_at_10_per_μm_eV": 2.71, "direct_absorption_at_589_nm_per_μm": 0, "efficiency_of_an_ideal_solar_cell_0.5_μm_thick_by_direct_absorption_percent": 8.8}, "structure": {"cell": {"a": 7.085, "b": 11.753, "c": 7.084, "beta": 107.7}, "sites": [["Bi", "2a", 0, 0, 0], ["Np", "2d", 0, 0.5, 0.5], ["Br", "4i", 0.2509, 0, 0.7514], ["Br", "8j", 0.2469, 0.1694, 0.249]], "relaxed_in": "r²SCAN+rVV10", "starting_structure": "a calculated one from the Alexandria database"}, "ground_state": {"method": "r²SCAN+rVV10", "program": "dft", "energy_above_hull_meV_per_atom": 77, "magnetic_order": "ferromagnetic", "kind_of_order_is_decided_in_this_method": false}, "notes_on_the_results": {"notes": ["Spin–orbit coupling takes much of r²SCAN+rVV10's gap, so this spectrum, which lacks it, may be far from the real one.", "Every transition is moved up by 1.05 eV, which makes the least direct gap 2.68 eV, as in HSE06. The band gap in HSE06 is 2.65 eV, and without phonons nothing is absorbed between the two.", "The transition across r²SCAN+rVV10's least direct gap, at a point near k = (0.23, 1, −0.2), is allowed: its Kane energy 2|p|²/m is 1.12 eV, as a mean over polarisations.", "Some polarisation reaches 1 per μm at 2.68 eV, and at 3.63 eV all of them do, a spread of 0.95 eV. The first polarisation lies at 36° from c and the last along b, 90° apart.", "Up to 10 eV, the mean ε₂, smoothed by 0.1 eV, has peaks of 2.9 at 2.8 eV, 0.63 at 3.7 eV and 8.4 at 5.9 eV.", "The mean index rises by 0.2569 from 656 to 486 nm, for an Abbe number of 4.9, which doesn't count, since the crystal absorbs at or near those wavelengths.", "Sunlight (AM1.5G) offers 4.5 mA/cm² above the band gap of 2.65 eV, of which a film 500 nm thick on a mirror, with no reflection at its front, absorbs 4.1. With only the radiative loss of a perfect absorber with that gap, a film's efficiency would be 8.8%.", "In a magnet one shift for all transitions is crude, and those within an ion's own shell, which colour many such crystals, are missing. Local fields would lower the index and the absorption most for light polarised perpendicular to its layers. In our tests on four layered semiconductors, that index less the one within the layers was 0.2 to 0.6 too high, so a large birefringence may be half the real one, and a small one many times too small or of the wrong sign. With Bi and Np, spin–orbit coupling could lower the edge by anything from almost nothing to about 1.2 eV, and no value from this spectrum is corrected for that. If p, d or f levels of Bi and Np form a band edge, spin–orbit coupling mixes them, which can shrink the spread between polarisations. r²SCAN+rVV10 misplaces the f levels of Np, so the transitions from or to them are unreliable.", "The remaining notes are on the crystal's structure and ground state.", "The magnetic order is undecided, since the lowest states are too close to rank with confidence.", "The magnetic order is in doubt, since the runs that ranked the orders may have filled the orbitals differently."]}, "run_times": {"this_property": ["HSE06 single point with band energies, 2 runs (8 atoms, 3×3×3 k-mesh, bands at 9 k-points, spin-polarised): 3.1 to 6.2 min each on 16 vCPUs (Intel Xeon).", "PBEsol+U single point, 3 runs (8 atoms, 8 k-points, spin-polarised): 3 to 13 s each on 4 vCPUs (AMD EPYC), summing to 20 s.", "PBEsol+U search for the lowest filling of the orbitals (8 atoms, 8 k-points, spin-polarised, light settings): 12 s on 4 vCPUs (AMD EPYC).", "r²SCAN+rVV10 single point with independent-particle optics, 2 runs (8 atoms, 160 k-points, spin-polarised): 33 s (1 k-point for the optics, 29 empty bands) and 8.0 min (61 empty bands, k·p interpolation between the k-points) on 16 vCPUs.", "Together these used 4.8 vCPU-hours."]}}